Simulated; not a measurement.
{"formula": "HfAuGa", "space_group": "F-43m", "property": "band gap", "method": {"name": "HSE06, without phonons or spin–orbit coupling, but for the values that name the coupling", "program": "dft"}, "notes": ["The change that spin–orbit coupling makes to the gap is from HSE06 made self-consistent with it.", "In our tests on 16 gaps under 4 eV, HSE06 with the coupling was 0.2 eV narrower than measured on average, and it can be 1 eV narrower in an ionic crystal."], "caution": "The crystal's structure or ground state is in some doubt; see the notes after the results.", "values": {"band_gap_eV": 0.82, "gap_type": "indirect", "valence_top_at": "Γ", "conduction_bottom_at": "X", "least_direct_gap_eV": 1.31, "least_direct_gap_at": "X", "band_gap_with_spin_orbit_eV": 0.71, "least_direct_gap_with_spin_orbit_eV": 1.37}, "structure": {"cell": {"a": 6.225}, "sites": [["Hf", "4a", 0, 0, 0], ["Au", "4c", 0.25, 0.25, 0.25], ["Ga", "4b", 0.5, 0.5, 0.5]], "relaxed_in": "r²SCAN", "starting_structure": "a calculated one from the Alexandria database"}, "ground_state": {"method": "r²SCAN", "program": "dft", "energy_above_hull_meV_per_atom": 15, "band_gap_eV": 0.71, "band_gap_with_spin_orbit_eV": 0.6, "magnetic_order": "none"}, "notes_on_the_results": {"notes": ["The remaining notes are on the crystal's structure and ground state.", "The crystal lies 15 meV per atom above another structure of this formula, one from our own calculations in space group P6_3mc."], "on_the_method": {"known_error": "In our tests on 27 semiconductors to which it gave under 1 eV, HSE06 missed the measured gap by 0.2 eV on average."}}, "run_times": {"this_property": ["HSE06 single point with band energies, 2 runs (3 atoms, bands at 1 k-point): 8 s (4×4×4 k-mesh) and 13 s (6×6×6 k-mesh) on 16 vCPUs (AMD EPYC).", "HSE06+SOC single point with band energies (3 atoms, 4×4×4 k-mesh, bands at 1 k-point): 39 s on 16 vCPUs (AMD EPYC).", "Together these used 16 vCPU-minutes."]}}